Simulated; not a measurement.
{"formula": "Sr3Nb2O8", "space_group": "R-3m", "property": "surface energy and band edges", "of": {"face": "(0 1 -1 5)", "termination": "O, with 2 O at 0.30 Å beneath it as cut"}, "method": {"name": "r²SCAN on a slab, with HSE06 for the band edges that are marked so", "program": "dft", "known_error": "In our tests on ten faces, ionisation energies were on average 0.4 eV off in HSE06 and 0.8 in r²SCAN, and up to 1.1 and 1.7 too low (MgO), and seven faces' affinities 0.3 and 0.4 eV off on average, and up to 0.9 and 1.2; the surface energy is untested."}, "notes": ["The band edges are the crystal's own, and leave out the face's states in the gap.", "The slab is bare and stoichiometric. A learned potential (PET-OMat) chose its cut and starting positions, from which r²SCAN relaxed it, with its middle held. A reconstruction may have been missed.", "The remaining notes are on the crystal's structure and ground state.", "In a wide-gap oxide of Ti, V, Nb, Ta, Mo or W, the gap in r²SCAN is typically 0 to 15% below the measured edge of absorption, by our tests."], "caution": "Some of these results are doubtful; see the notes after them.", "values": {"surface_energy_J_per_m2": null, "ionisation_energy_eV": 6.69, "electron_affinity_eV": 1.74, "ionisation_energy_hse06_eV": 7.41, "electron_affinity_hse06_eV": 1.59, "gap_at_face_eV": 4.49, "filled_surface_states_above_valence_top_eV": 0.23, "empty_surface_states_below_conduction_bottom_eV": 0.23, "tensile_surface_stress_averaged_over_directions_N_per_m": 1.4, "outer_atoms_move_out_from_slab_middle_A": {"O": 0.11}}, "structure": {"cell": {"a": 5.927, "c": 20.098}, "sites": [["Sr", "3a", 0, 0, 0], ["Sr", "6c", 0, 0, 0.1945], ["Nb", "6c", 0, 0, 0.404], ["O", "6c", 0, 0, 0.3131], ["O", "18h", 0.1629, 0.8371, 0.1008]], "relaxed_in": "r²SCAN", "starting_structure": "a calculated one from the Alexandria database", "slab": {"atoms": 78, "thickness_A": 19.0, "surface_cell": {"a": 5.93, "b": 11.26, "gamma": 74.7}}}, "ground_state": {"method": "r²SCAN", "program": "dft", "energy_above_hull_meV_per_atom": 62, "magnetic_order": "none"}, "notes_on_the_results": {"notes": ["Relaxed in a learned potential, the crystal would itself distort in this face's cell. That may have lowered the surface energy by up to 0.07 J/m², so it isn't given as a value. The slab's free planes may have distorted too, so its other values are less sure.", "The cut breaks 18.6 Sr–O (2.38 to 3.06 Å) bonds per nm², besides 3.1 Sr–O (3.45 Å) contacts, for the two new faces together."]}, "run_times": {"this_property": ["The learned potential PET-OMat, first guess at the structure, which DFT may not use (13 atoms): 10 s on 4 vCPUs (AMD EPYC).", "The learned potential PET-OMat, screening and relaxations of candidate slabs, 4 runs (at most 128 atoms): from 4.2 min (1 face) to 11 min (14 faces) on 16 vCPUs (AMD EPYC), summing to 26 min.", "r²SCAN relaxation in a fixed cell (52 atoms, 9 k-points, cell with vacuum, 7 steps): 53 s on 16 vCPUs (Intel Xeon).", "r²SCAN single point, 2 runs: 5 s (13 atoms, 64 k-points) and 64 s (52 atoms, 8 k-points, cell with vacuum) on 4 vCPUs.", "r²SCAN relaxation in a fixed cell, 7 runs (9 k-points, cell with vacuum): from 10 s (26 atoms, 6 steps) to 52 s (78 atoms, 8 steps) on 16 vCPUs (AMD EPYC), summing to 3.3 min.", "r²SCAN single point, 6 runs (cell with vacuum): from 15 s (52 atoms, 9 k-points) to 39 s (78 atoms, 8 k-points) on 16 vCPUs (AMD EPYC), summing to 2.4 min.", "r²SCAN single point, 6 runs: from 10 s (13 atoms, 4×4×4 k-mesh) to 34 s (39 atoms, 6 k-points, cell with vacuum) on 4 vCPUs (AMD EPYC), summing to 2.1 min.", "r²SCAN single point with band energies, 4 runs (cell with vacuum): from 18 s (39 atoms, 16 k-points, bands at 12 k-points) to 66 s (78 atoms, 8 k-points, bands at 18 k-points) on 16 vCPUs (AMD EPYC), summing to 3.5 min.", "r²SCAN single point with band energies, 2 runs (13 atoms, bands at 1 k-point): 7 s (25 k-points) and 8 s (36 k-points) on 4 vCPUs (AMD EPYC).", "HSE06 single point with band energies (13 atoms, 25 k-points, bands at 2 k-points): 11 s on 16 vCPUs (AMD EPYC).", "HSE06 single point, 3 runs (cell with vacuum): from 21 s (26 atoms, 9 k-points) to 1.9 min (52 atoms, 9 k-points) on 16 vCPUs (AMD EPYC), summing to 2.9 min.", "Together these used 11 vCPU-hours.", "These runs were for 4 cuts of its faces together."]}}